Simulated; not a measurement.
{"formula": "Bi2CuSbO6", "space_group": "P2_1/c", "property": "point defect", "of": {"defect": "N on O's site", "site": ["O", "4e", 0.362, 0.0478, 0.2347]}, "method": {"name": "HSE06 supercell at one k-point, with the atoms held where r²SCAN left them after a search in PBEsol, and corrected for its size", "program": "VASP 6.6.1, with our DFT code for the band gap and the permittivities, and pydefect 0.10.1 for the correction", "known_error": "Only two deep acceptors' levels were checked, which were 0.06 and 0.13 eV deeper than measured; it binds localised holes less deeply than our study in r²SCAN, by up to 2 eV in the widest gaps."}, "notes": ["Only the nearest neighbours are listed, so longer bonds may be left out.", "In such a compound of Bi, HSE06's gap may be too wide as well as too narrow, and the levels' depths err with it.", "The remaining notes are on the crystal's structure and ground state.", "r²SCAN binds monovalent Cu in oxides too weakly against divalent Cu and the metal, by about 0.1 eV for each Cu atom in our test against measurement. So it makes Cu₂O unstable against CuO and Cu, though the real one is stable.", "r²SCAN puts Cu's and Ag's filled d levels too high, so such a compound's gap is typically 0.8 to 1.5 eV too narrow, and can close.", "With spin–orbit coupling a gap in r²SCAN is usually too narrow, so it needn't be nearer the real one than the gap without."], "caution": "Some of these results are doubtful; see the notes after them.", "structure": {"cell": {"a": 5.828, "b": 6.482, "c": 9.003, "beta": 126.53}, "sites": [["Bi", "4e", 0.257, 0.0576, 0.756], ["Cu", "2a", 0, 0, 0], ["Sb", "2d", 0.5, 0, 0.5], ["O", "4e", 0.1549, 0.1194, 0.4582], ["O", "4e", 0.3316, 0.7179, 0.4405], ["O", "4e", 0.362, 0.0478, 0.2347]], "relaxed_in": "r²SCAN", "starting_structure": "a calculated one from the Alexandria database"}, "values": {"host_band_gap_eV": 2.88, "stable_charges": [0, -1], "further_charges_may_be_stable": true, "transition_levels": [{"charges": "0/-1", "above_valence_band_eV": 0.56, "below_conduction_band_eV": 2.32}]}, "ground_state": {"method": "r²SCAN", "program": "our DFT code", "energy_above_hull_meV_per_atom": 99, "magnetic_order": "none"}, "notes_on_the_results": {"notes": ["Charges from +1 to −1 were calculated, in a supercell of 80 atoms whose images lie 11.1 Å apart. There, at one mean-value k-point, away from Γ, VASP relaxed ten defect structures with PBEsol, and then, with r²SCAN, the best at each charge that the defect held. A relaxation stops, often at its first step in the second functional, once it is predicted to gain under 4 meV more in the first or 8 meV in the second, and that gain is counted. One that runs out of steps may have up to 50 meV left. The size correction (after Kumagai and Oba) uses a static permittivity of 26 to 196 by axis. Of three sites it is on the one that is lowest at a charge of −1, by 0.16 and 0.38 eV in PBEsol. Its other charges were started only there, and on another site its levels may differ.", "VASP then ran HSE06 on two of the defect's structures and on the perfect cell, with the atoms held. Those are the states that were stable in r²SCAN or might become so, and the hybrid hasn't tested any other charge. The valence-band top is the perfect cell's highest level, moved by r²SCAN's step from its k-point to the true top, and the gap of 2.9 eV is HSE06's by our DFT code. These values leave out spin–orbit coupling, which narrows the ground state's gap by 0.37 eV.", "As the Fermi level rises through the gap, the defect's charge goes from 0 to −1. (0/−1) lies 0.56 eV above the valence-band top and 2.32 eV below the conduction-band bottom. No positive state was found to be stable in the gap (but no starting structure put a second hole into the first one's distortion).", "Counting from the valence-band top, the study from r²SCAN's energies, in the same gap, has (0/−1) at 0.71 eV. That study's energy at a charge of 0 isn't plain r²SCAN's, whose self-interaction tends to spread a carrier. The trapped hole's energy is taken from its orbital, as calculated in the same structure without that carrier.", "At a charge of −1, it has 1 Cu at 1.90 Å, 1 Sb at 2.04 Å and 2 Bi at 2.24 to 2.38 Å, where O had 1 Cu at 1.92 Å, 1 Sb at 2.04 Å and 1 Bi at 2.28 Å. At a charge of 0, with one unpaired electron and 71% of the atoms' spin on one Cu, it has 1 Cu at 1.89 Å, 1 Sb at 2.05 Å and 2 Bi at 2.26 to 2.37 Å, where O had 1 Cu at 1.92 Å, 1 Sb at 2.04 Å and 1 Bi at 2.28 Å.", "At a charge of 0, HSE06 leaves a force of 1.0 eV/Å, net of any in the perfect cell, on an atom, so that state might gain up to some tenths of an eV by relaxing. At a charge of 0 a carrier has a wide orbital, which in so small a cell gains up to 0.12 eV too much by exchange with itself, so it may be bound that much less. With self-interaction taken out, the study in r²SCAN traps a hole 0.71 eV from the valence-band top, at a charge of 0. Methods can differ by half an eV or more on such a carrier, even on one structure."]}, "run_times": {"this_property": ["Our DFT code, r²SCAN single point (20 atoms, 36 k-points): 15 s on 4 vCPUs (AMD EPYC).", "Our DFT code, HSE06 single point with band energies (20 atoms, 36 k-points, bands at 4 k-points): 81 s on 16 vCPUs (AMD EPYC).", "Our DFT code, r²SCAN single point with band energies (20 atoms, 80 k-points, bands at 4 k-points): 35 s on 4 vCPUs (Intel Xeon).", "Our DFT code, r²SCAN DFPT Γ-point phonons, permittivity and Born charges with their ground state (20 atoms, 54 k-points, further k-points of its own for the field's response): 2.1 min on 16 vCPUs (Intel Xeon).", "Our DFT code, r²SCAN DFPT Γ-point phonons with their ground state (20 atoms, 224 k-points): 2.3 min on 16 vCPUs (AMD EPYC).", "pydefect, finite-size charge corrections, 16 runs: 2 to 4 s each on 4 vCPUs, summing to 45 s.", "Its runs, timed or not, include those on the perfect crystal, and the semilocal search for the defect's structures."]}}